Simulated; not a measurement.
{"formula": "MnPd5Zn4", "space_group": "P4/mmm", "property": "altermagnetism and spin splitting", "method": {"name": "r²SCAN", "program": "dft", "known_error": "Its classing of a given order agreed with a second analysis for all 137 antiferromagnets in our tests, so it is as sure as the calculated order and structure."}, "notes": ["In the calculated order, spins are opposed in all of the Mn–Mn pairs at 2.88 Å and in none at 4.07 Å. The real crystal's pattern can be another.", "The remaining notes are on the crystal's structure and ground state.", "r²SCAN can give a metal moments that are too large, or that the real one lacks, and can choose the wrong order."], "caution": "The crystal's structure or ground state is in some doubt; see the notes after the results.", "values": {"is_altermagnet": false, "largest_spin_moment_within_a_sphere_μB": 4.15}, "structure": {"cell": {"a": 2.877, "c": 17.036}, "sites": [["Mn", "1a", 0, 0, 0], ["Pd", "1d", 0.5, 0.5, 0.5], ["Pd", "2h", 0.5, 0.5, 0.106], ["Pd", "2h", 0.5, 0.5, 0.3026], ["Zn", "2g", 0, 0, 0.204], ["Zn", "2g", 0, 0, 0.4013]], "relaxed_in": "r²SCAN", "starting_structure": "a calculated one from the Alexandria database"}, "ground_state": {"method": "r²SCAN", "program": "dft", "energy_above_hull_meV_per_atom": 2, "magnetic_order": "antiferromagnetic"}, "notes_on_the_results": {"notes": ["It isn't an altermagnet, since a translation takes one spin's atoms to the other's, which makes the two spins' bands the same at every k-point. None of the orders that were searched is one.", "The remaining notes are on the crystal's structure and ground state.", "The crystal's relaxation moved far from the starting structure."]}}